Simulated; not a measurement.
{"formula": "Cs5Cu3I2Cl6", "space_group": "Cmcm", "property": "band gap", "method": {"name": "HSE06, without phonons or spin–orbit coupling, but for the values that name the coupling", "program": "dft", "known_error": "In our tests on 80 compounds of Cu or Ag, HSE06 missed the measured gap by 0.35 eV on average, and was usually too narrow."}, "notes": ["The change that spin–orbit coupling makes to the gap is from HSE06 made self-consistent with it."], "structure": {"cell": {"a": 16.651, "b": 9.073, "c": 13.749}, "sites": [["Cs", "4c", 0, 0.1883, 0.25], ["Cs", "8e", 0.3491, 0, 0], ["Cs", "8g", 0.2, 0.8475, 0.25], ["Cu", "4c", 0, 0.6438, 0.25], ["Cu", "8e", 0.1028, 0, 0], ["I", "8f", 0, 0.1834, 0.5913], ["Cl", "8g", 0.114, 0.5075, 0.25], ["Cl", "16h", 0.1742, 0.1475, 0.1013]], "relaxed_in": "r²SCAN+rVV10", "starting_structure": "a measured one from the Crystallography Open Database"}, "values": {"band_gap_eV": 3.82, "gap_type": "direct", "valence_top_at": "Γ", "conduction_bottom_at": "Γ", "least_direct_gap_eV": 3.82, "band_gap_with_spin_orbit_eV": 3.77, "least_direct_gap_with_spin_orbit_eV": 3.77}, "measured": ["The measured optical gap is 3.74 eV, at an unstated temperature, on a single crystal, taken here to be of the form with space group Cmcm (Wu et al., Science Advances, 2023).", "A measured optical gap includes the effect of vibrations, which usually narrow it, by as much as 1 eV in the widest gaps. The exciton's binding lowers it too, and only some calculations include that. It can lie above a calculated one where the gap is indirect or forbidden, or where it is read from a Tauc plot, which depends on the kind of transition that is assumed.", "Measured: optical gap 3.74 eV (orthorhombic, 1D chain structure, single crystal, optical measurement)."], "ground_state": {"method": "r²SCAN+rVV10", "program": "dft", "energy_above_hull_meV_per_atom": 0, "band_gap_eV": 2.65, "band_gap_with_spin_orbit_eV": 2.63, "magnetic_order": "none"}, "run_times": {"this_property": ["HSE06 single point with band energies (32 atoms, 4 k-points, bands at 3 k-points): 25 s on 32 vCPUs (Intel Xeon).", "HSE06 single point (32 atoms, 4 k-points): 25 s on 32 vCPUs (Intel Xeon).", "HSE06+SOC single point (32 atoms, 4 k-points): 67 s on 32 vCPUs (AMD EPYC).", "Together these used 62 vCPU-minutes."]}}